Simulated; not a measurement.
{"formula": "MgGa4O7", "space_group": "C2/c", "property": "point defect", "of": {"defect": "Al on Mg's site"}, "method": {"name": "HSE06 supercell at one k-point, with the atoms held where r²SCAN left them after a search in PBEsol, and corrected for its size", "program": "VASP 6.6.1, with our DFT code for the band gap and the permittivities, and pydefect 0.10.1 for the correction"}, "notes": ["Charges from +1 to −1 were calculated, in a supercell of 96 atoms whose images lie 10.4 Å apart. There, at one mean-value k-point, away from Γ, VASP relaxed eleven defect structures with PBEsol, and then, with r²SCAN, the best at each charge that the defect held. A relaxation stops, often at its first step in the second functional, once it is predicted to gain under 4 meV more in the first or 8 meV in the second, and that gain is counted. One that runs out of steps may have up to 50 meV left. The size correction (after Kumagai and Oba) uses a static permittivity of 6 to 26 by axis.", "Only the nearest neighbours are listed, so longer bonds may be left out.", "The remaining notes are on the crystal's structure and ground state.", "The gap in r²SCAN is typically 20 to 30% too narrow, by our tests."], "caution": "Some of these results are doubtful; see the notes after them.", "values": {"host_band_gap_eV": 4.5, "stable_charges": [1, 0], "transition_levels": [{"charges": "+1/0", "above_valence_band_eV": 4.47, "below_conduction_band_eV": 0.04, "kind": "shallow donor"}]}, "structure": {"cell": {"a": 12.581, "b": 8.856, "c": 5.471, "beta": 104.97}, "sites": [["Mg", "4e", 0, 0.2194, 0.25], ["Ga", "8f", 0.1212, 0.4359, 0.7133], ["Ga", "8f", 0.1465, 0.0836, 0.8319], ["O", "4e", 0, 0.4541, 0.25], ["O", "8f", 0.1014, 0.2414, 0.6141], ["O", "8f", 0.1053, 0.0849, 0.1302], ["O", "8f", 0.1994, 0.4364, 0.0553]], "relaxed_in": "r²SCAN", "starting_structure": "a guess, made by putting other elements into another crystal's structure, and relaxing or resizing it with learned potentials"}, "ground_state": {"method": "r²SCAN", "program": "our DFT code", "energy_above_hull_meV_per_atom": 41, "magnetic_order": "none"}, "notes_on_the_results": {"notes": ["VASP then ran HSE06 on three of the defect's structures and on the perfect cell, with the atoms held. Those are the states that were stable in r²SCAN or might become so, and the hybrid hasn't tested any other charge. The valence-band top is the perfect cell's highest level, moved by r²SCAN's step from its k-point to the true top, and the gap of 4.5 eV is HSE06's by our DFT code.", "As the Fermi level rises through the gap, the defect's charge goes from +1 to 0. (+1/0) is shallow: no deeper state of its electron was found, and a hydrogen-like model with a calculated band mass of 0.33 free-electron masses binds it by roughly 0.037 eV. No negative state was found to be stable in the gap (though the crossing (+1/−1) lies only 0.37 eV inside the conduction band).", "Counting from the valence-band top, the study from r²SCAN's energies, in the same gap, has (+1/0) shallow, about 0.037 eV from the conduction-band bottom by a hydrogen-like model.", "At a charge of +1, it has 5 O at 1.85 to 1.95 Å, where Mg had 5 O at 2.01 to 2.08 Å.", "In HSE06 some of the charge is in a band at a charge of 0, so that state is left out.", "At a charge of −1 the extra electrons spread widely from each of the search's usual starting structures that settled in PBEsol, whose conduction band lies too low. So four distorted starting structures were relaxed again at a k-point where that band lies 0.85 eV higher. The lowest structure that kept those electrons localised was relaxed in r²SCAN at the usual k-point, and kept them there too.", "These further numbers aren't settled. A state at a charge of 0 isn't counted, since some of the charge is in a band. If it is counted, then by HSE06's own states, at +1, 0 and −1, (+1/0) lies 0.43 eV inside the conduction band. The energy of so spread an electron depends on the cell. At its one k-point, the perfect crystal's lowest empty level lies 0.66 eV above the conduction-band bottom, and the electron gains up to 0.11 eV by exchange with itself.", "A shallow level's depth isn't the hybrid's own, since the model takes its mass and permittivity from the study in r²SCAN. HSE06 often makes so wide a gap too narrow, by a few tenths of an eV or, in the widest, by over 2 eV, so levels may lie further from one edge or both than is given, and one just inside the true gap may be missed."], "on_the_method": {"known_error": "Twenty donors' levels were 0.13 eV from measured ones on average, but the eight deeper than 0.1 eV were 0.3 off and the worst 1.2."}}, "run_times": {"this_property": ["Our DFT code, r²SCAN single point (24 atoms, 36 k-points): 10 s on 4 vCPUs (Intel Xeon).", "Our DFT code, HSE06 single point with band energies (24 atoms, 30 k-points, bands at 2 k-points): 93 s on 16 vCPUs (Intel Xeon).", "Our DFT code, r²SCAN single point with band energies (24 atoms, 64 k-points, bands at 4 k-points): 21 s on 4 vCPUs (Intel Xeon).", "Our DFT code, r²SCAN DFPT Γ-point phonons, permittivity and Born charges with their ground state (24 atoms, 36 k-points, further k-points of its own for the field's response): 65 s on 16 vCPUs (AMD EPYC).", "pydefect, finite-size charge corrections, 13 runs: 2 to 4 s each on 4 vCPUs (AMD EPYC), summing to 33 s.", "Its runs, timed or not, include those on the perfect crystal, and the semilocal search for the defect's structures."]}}